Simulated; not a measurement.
{"formula": "NiVO4", "space_group": "C2/m", "property": "Bader charges", "method": {"name": "r²SCAN+U (U = 2.4 eV on Ni and 1 eV on V), with Bader's analysis of the density", "program": "our DFT code", "known_error": "In our tests on over 100 crystals, our DFT code's and VASP's mean charges of an element differed by 0.01 e in the median, and by about 0.3 e at most, in perchlorates, where our DFT code's match a calculation with all the electrons."}, "notes": ["Sites are numbered by element in the order of the structure's list, and are given only where an element's atoms differ by 0.05 e or more.", "A Bader charge is not an oxidation state: in a salt it's usually smaller, and in an alloy it also counts how the atoms share the space.", "Our own script averages the atoms' charges, and gives any maximum of the density on a bond between two like atoms of a non-metal or metalloid to those atoms.", "Electrons between the atoms, as in an electride, count as an atom's unless the density has a maximum there.", "The remaining notes are on the crystal's structure and ground state.", "r²SCAN+U can choose the wrong magnetic order, or give one to a crystal that really has none."], "caution": "The crystal's structure or ground state is in some doubt; see the notes after the results.", "structure": {"cell": {"a": 11.467, "b": 3.68, "c": 6.596, "beta": 106.65}, "sites": [["Ni", "4i", 0.2058, 0, 0.3141], ["V", "4i", 0.1039, 0, 0.7407], ["O", "4i", 0.0503, 0, 0.3488], ["O", "4i", 0.1393, 0, 0.9963], ["O", "4i", 0.2596, 0, 0.6488], ["O", "4i", 0.3675, 0, 0.3072]], "relaxed_in": "r²SCAN+U (U = 2.4 eV on Ni and 1 eV on V)", "starting_structure": "a calculated one from the Alexandria database"}, "values": {"mean_charges_e": {"Ni": 1.53, "V": 2.34, "O": -0.97}, "charges_of_unlike_sites_e": {"O1": -0.96, "O2": -0.86, "O3": -1.02, "O4": -1.03}, "mean_basin_volumes_Å3": {"Ni": 7.5, "V": 6.7, "O": 12.9}}, "ground_state": {"method": "r²SCAN+U", "program": "our DFT code", "energy_above_hull_meV_per_atom": 125, "magnetic_order": "ferromagnetic", "kind_of_order_is_decided_in_this_method": false}, "notes_on_the_results": {"notes": ["The remaining notes are on the crystal's structure and ground state.", "The magnetic order is undecided, since the lowest states are too close to rank with confidence.", "The crystal comes out as a metal with its U, which suits insulators: a U favours moments, and an order of charges or orbitals that would open a gap can be missed."]}, "run_times": {"this_property": ["Our DFT code, r²SCAN+U single point with Bader charges (12 atoms, 800 k-points, spin-polarised): 53 s on 16 vCPUs (AMD EPYC)."]}}